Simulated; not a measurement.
{"formula": "Ag8Al3", "space_group": "C2/m", "property": "optical response and colour of a metal", "method": {"name": "r²SCAN", "program": "dft", "known_error": "In our tests on 21 metals, its reflectance near 633 nm missed the measured one by 4 percentage points in the median, but by 19 to 28 in copper, TiN and AuAl₂, and in an earlier test by 38 in VN."}, "notes": ["The spectrum is that of independent particles, without local fields or spin–orbit coupling. The free electrons' damping isn't calculated, but taken as 0.1 eV. The transitions between bands are smeared by 0.1 eV, and their lifetimes, which would smooth peaks and dips, are left out.", "A reflectance is a flat surface's at normal incidence, and the colour is that of its mirror reflection in daylight. They and ε are means over polarisations. The film is free-standing and has that mean ε, and the sunlight is AM1.5G. The sphere is far smaller than the wavelength, and a value for a range is a mean over photon energy.", "r²SCAN puts the filled d bands of Ag too high, so any transitions from them begin too low, in a true metal by some tenths of an eV.", "The lowest plasmon is taken as the first energy at which ε₁ rises through zero with an ε₂ under 2, or under 5 if that zero is sharp."], "caution": "The crystal's structure or ground state is in some doubt; see the notes after the results.", "values": {"unscreened_plasma_energy_of_free_electrons_eV": 7.81, "least_unscreened_plasma_energy_over_polarisations_eV": 7.22, "polarisation_of_plasmon_and_onset": "in the direction in which the crystal conducts best", "lowest_plasmon_eV": null, "interband_onset_eV": null, "reflectance_percent": {"450 nm": 62, "550 nm": 69, "633 nm": 72, "650 nm": 73}, "permittivity_at_633_nm": {"ε1": -13, "ε2": 12}, "interband_ε2": {"0.5 eV": 53, "0.75 eV": 24, "1 eV": 14, "1.25 eV": 9.4, "1.5 eV": 9.0, "2 eV": 11, "3 eV": 8.3, "5 eV": 3.8}, "plasmonic_quality_−ε1/ε2_at_633_nm": 1.1, "colour_CIELAB": {"L*": 86, "a*": 0, "b*": 5, "C*": 5}, "sunlight_absorbed_by_an_opaque_piece_percent": 21, "daylight_through_a_10_nm_film_percent": 32, "width_of_hyperbolic_range_eV": 0.0, "absorption_of_a_small_sphere_in_water_um2_per_um3": {"400 to 700 nm": 21, "700 to 1350 nm": 2.5}, "mean_interband_ε2_from_800_to_2500_nm": 18}, "structure": {"cell": {"a": 9.262, "b": 3.869, "c": 10.552, "beta": 105.37}, "sites": [["Ag", "4i", 0.1842, 0, 0.2747], ["Ag", "4i", 0.2788, 0, 0.9111], ["Ag", "4i", 0.3695, 0, 0.5443], ["Ag", "4i", 0.4536, 0, 0.1828], ["Al", "2a", 0, 0, 0], ["Al", "4i", 0.095, 0, 0.6376]], "relaxed_in": "r²SCAN", "starting_structure": "a calculated one from the Alexandria database"}, "ground_state": {"method": "r²SCAN", "program": "dft", "energy_above_hull_meV_per_atom": 28, "magnetic_order": "none"}, "notes_on_the_results": {"notes": ["The free electrons' plasma energy is 7.81 eV (8.4 along b, 7.8 nearly perpendicular to the ab plane and 7.2 at 4° from a). The plasmon is given for light polarised in the direction in which the crystal conducts best. That polarisation's ε₁ first rises through zero at 7.80 eV, but with an ε₂ of 2.5 that is too damped to count as a plasmon. With such a loss a zero counts only if its width is under a fifth of its energy, and this one's width is more than that energy. That polarisation has no plasmon up to 21 eV.", "Up to 8 eV, the mean ε₂ of the transitions between bands has a local peak of 11 at 2.0 eV. For light polarised in the direction in which the crystal conducts best, the ε₂ of the transitions between bands is already over 1 at 0.3 eV, the lowest energy that is looked at, so no onset is given.", "The absorption of a small sphere of it in water has no strong, clear peak between 0.5 and 5 eV, but rises to 122 μm² per μm³ by 5 eV. The sphere's plasmon needs ε₁ near −3.5 and a small ε₂.", "From 7.80 eV to 8 eV, the highest that is looked at, ε₁ is negative for one polarisation and positive for another. But to count as hyperbolic it has to be larger in size than ε₂ in both, and no such range is 0.05 eV wide. Within that stretch it comes nearest at 7.99 eV, where ε is −0.21 + 2.5i at 15° from a and 0.03 + 2.5i along b.", "The remaining notes are on the crystal's structure and ground state.", "Started from a learned potential's guess instead, DFT relaxes the crystal into another form, with space group C2/m and 16.58 Å³ per atom, which is 7 meV per atom lower.", "Another structure of this formula, one built by analogy with a form of Au₈Al₃, in space group R-3c, lies 11 meV per atom below the crystal."]}, "run_times": {"this_property": ["r²SCAN single point with independent-particle optics (11 atoms, 400 k-points, 100-point k-mesh for the optics, 138 bands, k·p interpolation between the k-points): 31 s on 16 vCPUs (AMD EPYC)."]}}